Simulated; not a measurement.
{"material": "amorphous SiO₂/largely crystalline HfO₂ with an oxide layer of 75% Ba and 25% Tb", "family": "dipole layers between amorphous silica and largely crystalline hafnia", "design": {"dopant": "Tb", "codopant": "Ba", "share": 75}, "added_cations_1e14_per_cm2": {"Ba": 5.44, "Tb": 1.81}, "method": "Learned potentials made this structure. NEP89 quenched the two films, and PET-MAD relaxed them, and then, with every mass set to 25 u, melted the middle of the stack at 5000 K, held it at 3200 K for 4.5 ps, cooled it to 1400 K in 9 ps and then to 100 K, and relaxed it. r²SCAN in our DFT code at 500 eV (PAW, Γ point, dipole correction) then relaxed it for up to 12 steps, towards 0.12 eV/Å. Atoms tagged 0 stayed where the potentials put them, and those tagged 2 moved as one body. The undoped stacks' and crystalline oxides' values were calculated beforehand in our DFT code, with the same PAW files. A threshold shift is the vacuum step of a blank, which is the same stack with a layer of HfO₂, less this stack's. The learned potential is poor for open 4f shells, so it melted Y in place of Tb, and only the DFT relaxation tells the two apart. There Tb is trivalent, with its 4f electrons held in the core, so their levels are left out of the gap.", "check_against_measurements": "This method missed its check: for six elements, differences between mean shifts were 0.32 V off, where 0.25 was allowed and predicting no change gives 0.44. That supports a large change's direction, and not its size. The other quantities are unchecked. No measured shift was compared for Ba. No measured shift was compared for Tb.", "limits": "There is no silicon channel, gate metal or fixed charge, and the layer was put at the interface by hand. The potentials have no explicit long-range electrostatics. PET-MAD's energies favour large dipoles more than r²SCAN's do, so it probably exaggerates differences between layers. The slab's free faces can set its gap. The melt's height is fixed by an assumed volume for each oxide, which the added thickness mostly repeats.", "note": "This is one small glass. Its step scatters from glass to glass by 0.6 to 1.2 V, depending on the layer, so only the mean of many is a prediction. A state's shares are as our DFT code divides it among the atoms, and another division would give other shares.", "caution": "Some of these results are doubtful; see the notes after them.", "zero_of_the_shifts": "The blank only adds HfO₂ to HfO₂, which should shift nothing, yet its vacuum step lies 0.26 ± 0.05 V from that of the stack with no layer, for an unknown cause. So the zero of these shifts is unsure by about that much, and those from the blank were mostly more negative than the measured ones.", "threshold_shift_of_all_cells_V": {"mean": -1.059, "standard_error": 0.084, "cells": 127, "mean_from_the_stack_with_no_layer": -0.798}, "r2SCAN": {"vacuum_step_hafnia_less_silica_eV": 0.134, "slab_gap_eV": 3.591, "highest_filled_state_shares": {"O": 0.94, "Si": 0.0, "Hf": 0.01, "Ba": 0.03, "Tb": 0.02}, "lowest_empty_state_shares": {"O": 0.69, "Si": 0.22, "Hf": 0.01, "Ba": 0.08, "Tb": 0.01}, "threshold_shift_V": -1.53, "largest_force_left_eV_per_angstrom": 0.064, "dopants": {"Ba": {"effective_coordination_number": 4.82, "oxygen_bond_angstrom": 2.674, "share_of_its_oxygens_on_Si": 0.62, "share_of_its_oxygens_on_Hf": 0.54}, "Tb": {"effective_coordination_number": 5.56, "oxygen_bond_angstrom": 2.302, "share_of_its_oxygens_on_Si": 0.2, "share_of_its_oxygens_on_Hf": 0.9}}, "Si_O_Si_bridges": 44, "oxygens_on_one_Si": 9, "O_O_bonds": 0}, "structure_from_the_learned_potentials": {"cell_angstrom": [10.5, 10.5, 30.0], "elements": "O O Si O Si O O O O O Si Si O O O O O O O Si O O Si O O O O O Si O O O O Si O Si O Si O O Si O O O Si O O O Si O Si Si Si Si Si O O O O O O O O O Si Si Si Si O Si O Si O O O Hf O O O O O O O Hf Hf O O O O O Hf Hf O O O O O O Hf Hf O O Hf O Hf O O Hf Hf O Hf Hf O O Hf O Hf O O Hf O O O O O O Hf O Hf O O Hf O O O Hf O Hf Hf O O Hf Hf O O Ba Tb Ba O Ba O O Tb Ba O O O Ba O Ba O", "tags": "11101100100001111100010011001010101110101001101101000000001100000111111121221212111222211121221111211111122112211222122221212222112211121122211211111111111111111", "positions_angstrom": [[3.042, 1.464, 16.734], [10.16, 4.447, 9.673], [1.303, 0.722, 9.468], [2.556, 7.418, 8.873], [1.602, 0.881, 17.133], [6.363, 2.468, 13.161], [2.048, 0.667, 8.046], [3.734, 3.728, 6.112], [1.219, 9.674, 9.997], [0.396, 8.59, 7.828], [4.088, 7.032, 8.523], [5.14, 9.681, 6.994], [4.251, 5.845, 7.435], [3.297, 1.564, 12.825], [4.007, 10.12, 11.092], [8.122, 4.281, 12.689], [0.294, 7.336, 10.173], [0.797, 5.621, 12.21], [7.866, 5.01, 7.723], [4.957, 4.532, 6.797], [5.914, 10.472, 8.195], [8.313, 10.401, 9.402], [1.022, 4.642, 8.686], [4.654, 8.32, 7.733], [7.918, 1.792, 11.056], [6.352, 8.897, 10.314], [7.579, 8.41, 8.024], [7.849, 2.363, 8.463], [7.509, 3.39, 13.918], [9.134, 9.117, 5.952], [8.706, 2.501, 14.451], [1.551, 3.405, 7.774], [7.193, 4.293, 10.108], [1.189, 8.236, 9.176], [6.313, 0.011, 12.306], [0.15, 5.752, 10.679], [4.979, 8.086, 12.303], [7.139, 3.821, 8.543], [3.572, 5.916, 12.222], [9.204, 5.132, 5.58], [2.143, 6.248, 13.064], [6.347, 9.361, 5.918], [3.873, 10.435, 6.32], [1.814, 5.234, 9.936], [5.406, 9.415, 11.51], [7.524, 7.031, 5.837], [6.312, 5.935, 11.892], [10.306, 1.463, 9.623], [2.306, 0.413, 6.462], [2.343, 1.56, 10.415], [7.704, 5.474, 6.175], [7.001, 9.549, 9.018], [0.225, 5.644, 5.968], [2.143, 3.384, 6.232], [7.676, 8.526, 6.399], [5.615, 3.677, 8.014], [6.231, 4.824, 5.768], [2.024, 1.841, 5.729], [4.781, 6.693, 9.941], [1.04, 2.574, 14.693], [0.423, 7.21, 5.512], [0.58, 5.734, 7.562], [1.295, 9.807, 5.797], [1.266, 4.502, 5.403], [0.193, 8.676, 6.237], [4.871, 6.601, 11.568], [7.665, 5.166, 11.398], [8.631, 1.466, 9.601], [8.98, 6.085, 11.16], [6.471, 1.586, 11.82], [5.144, 1.901, 10.904], [3.685, 1.221, 11.332], [9.167, 6.9, 22.762], [1.979, 5.269, 18.67], [7.418, 9.653, 24.535], [5.67, 8.364, 24.156], [3.891, 0.012, 20.858], [2.172, 4.38, 22.572], [5.506, 7.963, 19.443], [3.922, 1.97, 24.594], [3.896, 5.13, 20.78], [5.445, 0.153, 18.611], [0.307, 1.892, 17.214], [9.174, 3.121, 24.16], [0.419, 0.536, 23.061], [5.676, 4.372, 22.575], [0.423, 1.97, 24.589], [10.419, 0.44, 13.139], [0.412, 0.361, 20.999], [7.35, 0.472, 20.977], [9.168, 8.365, 24.154], [0.782, 6.892, 19.216], [3.915, 9.654, 24.53], [7.419, 7.212, 24.582], [5.329, 2.663, 19.966], [8.816, 10.21, 15.718], [7.862, 3.367, 19.68], [7.362, 5.672, 20.953], [7.419, 5.781, 23.056], [10.124, 1.127, 14.93], [7.68, 8.524, 20.499], [8.849, 3.984, 17.213], [5.792, 9.723, 20.382], [0.004, 3.305, 19.715], [2.051, 9.821, 20.333], [3.917, 7.214, 24.582], [3.92, 4.41, 24.527], [2.069, 4.122, 20.27], [9.098, 2.32, 18.39], [0.415, 9.656, 24.526], [3.918, 5.783, 23.056], [7.381, 7.111, 19.124], [9.254, 6.153, 19.131], [7.424, 1.968, 24.597], [3.92, 0.536, 23.068], [0.421, 4.411, 24.523], [5.742, 4.458, 20.368], [5.673, 9.623, 22.577], [2.17, 6.903, 22.758], [5.674, 3.118, 24.162], [2.172, 1.65, 22.773], [4.863, 3.322, 17.199], [5.669, 6.897, 22.765], [8.999, 0.294, 18.643], [2.167, 9.626, 22.572], [9.172, 4.375, 22.572], [2.172, 3.122, 24.158], [5.673, 1.647, 22.78], [9.1, 9.97, 20.478], [1.063, 10.333, 15.961], [9.17, 1.651, 22.776], [7.421, 0.533, 23.069], [10.381, 8.676, 19.602], [0.729, 7.335, 17.286], [7.864, 8.26, 17.594], [2.168, 8.366, 24.151], [2.416, 7.968, 19.797], [4.317, 1.881, 18.466], [0.419, 5.785, 23.05], [7.424, 4.409, 24.53], [9.164, 9.626, 22.575], [9.185, 4.636, 20.46], [6.836, 3.858, 17.082], [0.42, 7.215, 24.578], [7.28, 1.932, 17.3], [3.931, 7.333, 17.662], [6.796, 10.12, 16.827], [10.007, 8.664, 12.455], [1.842, 7.818, 13.202], [3.74, 3.257, 14.78], [2.696, 2.473, 19.453], [6.256, 5.385, 18.483], [9.976, 9.142, 17.297], [3.226, 9.736, 14.421], [6.689, 4.171, 15.073], [5.076, 9.201, 15.987], [2.276, 5.399, 14.412], [0.619, 2.823, 12.286], [0.55, 5.595, 20.953], [0.633, 4.637, 16.375], [1.776, 10.434, 18.438]]}, "structure_after_r2SCAN": {"cell_angstrom": [10.5, 10.5, 30.0], "elements": "O O Si O Si O O O O O Si Si O O O O O O O Si O O Si O O O O O Si O O O O Si O Si O Si O O Si O O O Si O O O Si O Si Si Si Si Si O O O O O O O O O Si Si Si Si O Si O Si O O O Hf O O O O O O O Hf Hf O O O O O Hf Hf O O O O O O Hf Hf O O Hf O Hf O O Hf Hf O Hf Hf O O Hf O Hf O O Hf O O O O O O Hf O Hf O O Hf O O O Hf O Hf Hf O O Hf Hf O O Ba Tb Ba O Ba O O Tb Ba O O O Ba O Ba O", "tags": "11101100100001111100010011001010101110101001101101000000001100000111111121221212111222211121221111211111122112211222122221212222112211121122211211111111111111111", "positions_angstrom": [[3.106, 1.065, 16.692], [10.171, 4.44, 9.659], [1.302, 0.714, 9.471], [2.556, 7.418, 8.873], [1.663, 0.47, 17.048], [6.371, 2.411, 13.152], [2.048, 0.667, 8.046], [3.734, 3.728, 6.112], [1.248, 9.67, 9.979], [0.396, 8.59, 7.828], [4.088, 7.032, 8.523], [5.14, 9.681, 6.994], [4.251, 5.845, 7.435], [3.357, 1.445, 12.771], [4.03, 10.084, 10.949], [8.11, 4.25, 12.722], [0.311, 7.331, 10.196], [0.815, 5.541, 12.196], [7.866, 5.01, 7.723], [4.957, 4.532, 6.797], [5.914, 10.472, 8.195], [8.311, 10.412, 9.355], [1.022, 4.642, 8.686], [4.654, 8.32, 7.733], [7.915, 1.761, 11.05], [6.385, 8.855, 10.301], [7.579, 8.41, 8.024], [7.849, 2.363, 8.463], [7.58, 3.256, 13.92], [9.134, 9.117, 5.952], [8.816, 2.304, 14.239], [1.551, 3.405, 7.774], [7.207, 4.284, 10.109], [1.189, 8.236, 9.176], [6.268, -0.02, 12.276], [0.166, 5.735, 10.678], [4.957, 8.06, 12.257], [7.139, 3.821, 8.543], [3.602, 5.843, 12.162], [9.204, 5.132, 5.58], [2.197, 6.052, 13.059], [6.347, 9.361, 5.918], [3.873, 10.435, 6.32], [1.832, 5.235, 9.915], [5.397, 9.378, 11.456], [7.524, 7.031, 5.837], [6.338, 5.931, 11.885], [10.311, 1.457, 9.611], [2.306, 0.413, 6.462], [2.356, 1.559, 10.392], [7.704, 5.474, 6.175], [7.001, 9.549, 9.018], [0.225, 5.644, 5.968], [2.143, 3.384, 6.232], [7.676, 8.526, 6.399], [5.615, 3.677, 8.014], [6.231, 4.824, 5.768], [2.024, 1.841, 5.729], [4.811, 6.673, 9.915], [1.132, 2.269, 14.708], [0.423, 7.21, 5.512], [0.58, 5.734, 7.562], [1.295, 9.807, 5.797], [1.266, 4.502, 5.403], [0.193, 8.676, 6.237], [4.891, 6.563, 11.542], [7.684, 5.132, 11.42], [8.638, 1.462, 9.6], [9.005, 6.042, 11.182], [6.462, 1.554, 11.799], [5.161, 1.887, 10.853], [3.713, 1.176, 11.26], [9.03, 6.537, 22.678], [1.848, 4.866, 18.623], [7.281, 9.29, 24.452], [5.533, 8.001, 24.072], [3.776, -0.343, 20.742], [2.035, 4.017, 22.488], [5.417, 7.626, 19.304], [3.784, 1.607, 24.511], [3.724, 4.817, 20.726], [5.432, -0.192, 18.555], [0.362, 1.462, 17.163], [9.037, 2.758, 24.076], [0.282, 0.173, 22.978], [5.538, 4.009, 22.492], [0.286, 1.607, 24.505], [10.524, 0.221, 13.097], [0.291, 0.012, 20.91], [7.247, 0.106, 20.881], [9.031, 8.002, 24.07], [0.708, 6.517, 19.168], [3.778, 9.291, 24.446], [7.282, 6.849, 24.499], [5.294, 2.391, 19.932], [8.892, 9.862, 15.542], [7.79, 3.136, 19.3], [7.249, 5.304, 20.857], [7.282, 5.418, 22.972], [10.157, 0.881, 14.876], [7.578, 8.151, 20.403], [8.972, 3.509, 17.003], [5.696, 9.347, 20.316], [-0.1, 2.89, 19.726], [1.927, 9.436, 20.288], [3.78, 6.851, 24.498], [3.782, 4.046, 24.444], [1.936, 3.721, 20.221], [9.163, 1.932, 18.277], [0.278, 9.292, 24.443], [3.781, 5.42, 22.972], [7.295, 6.782, 18.991], [9.158, 5.783, 19.016], [7.286, 1.605, 24.513], [3.783, 0.173, 22.984], [0.284, 4.048, 24.44], [5.553, 4.222, 20.286], [5.536, 9.26, 22.494], [2.033, 6.54, 22.674], [5.537, 2.755, 24.079], [2.035, 1.287, 22.69], [4.961, 2.89, 17.164], [5.532, 6.533, 22.682], [8.951, -0.085, 18.554], [2.03, 9.263, 22.488], [9.035, 4.012, 22.489], [2.035, 2.759, 24.074], [5.536, 1.284, 22.697], [8.994, 9.598, 20.401], [1.117, 9.982, 15.836], [9.033, 1.288, 22.692], [7.284, 0.17, 22.985], [10.315, 8.308, 19.554], [0.727, 6.99, 17.232], [7.87, 7.935, 17.491], [2.031, 8.003, 24.068], [2.324, 7.586, 19.778], [4.319, 1.524, 18.458], [0.282, 5.422, 22.966], [7.287, 4.046, 24.447], [9.026, 9.263, 22.492], [9.056, 4.286, 20.359], [6.92, 3.502, 17.182], [0.283, 6.852, 24.494], [7.348, 1.537, 17.171], [3.759, 7.366, 17.49], [6.845, 9.829, 16.753], [10.002, 8.386, 12.775], [1.904, 7.596, 13.364], [3.867, 2.974, 14.822], [2.64, 2.128, 19.362], [6.146, 5.097, 18.396], [10.007, 8.828, 17.234], [3.272, 9.63, 14.291], [6.822, 3.95, 15.157], [5.066, 9.006, 15.869], [2.334, 5.034, 14.282], [0.697, 2.73, 12.377], [0.403, 5.233, 20.864], [0.672, 4.364, 16.302], [1.777, 9.965, 18.322]]}, "notes_on_the_results": {"known_limit": "Where our DFT code holds a lanthanide's 4f shell in the core, it uses pslibrary's PAW files with an added f projector. That projector was set by agreement with VASP, so a repeat in VASP isn't wholly independent. "}, "run_times": ["melt and quench of 2 cells with the learned potential PET-MAD, 64 runs (161 atoms): 2,252 to 5,806 s each on 4 vCPUs (AMD EPYC, Intel Xeon).", "r²SCAN relaxation in our DFT code, 127 runs (161 atoms): 147 to 1,047 s each on 16 vCPUs (AMD EPYC, Intel Xeon).", "HSE06 single point in our DFT code, 4 runs (161 atoms): 501 to 868 s each on 16 vCPUs (AMD EPYC, Intel Xeon)."]}